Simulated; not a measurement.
{"formula": "CsAgSnF6", "space_group": "P312", "property": "band gap under pressure", "method": {"name": "r²SCAN, from cells of slightly less and more volume with the shape and atoms relaxed, at 0 K", "program": "dft", "known_error": "In our tests of r²SCAN on nine mostly stiff crystals without moments, the gap's dE/d ln V was on average 1.0 eV from the measured one and its dE/dP 7 meV per GPa, though a soft crystal's error per GPa can be many times that."}, "notes": ["The slopes leave out spin–orbit coupling, which can change them.", "The remaining notes are on the crystal's structure and ground state.", "r²SCAN puts Cu's and Ag's filled d levels too high, so such a compound's gap is typically 1 to 2 eV too narrow, and can close.", "With spin–orbit coupling a gap in r²SCAN is usually too narrow, so it needn't be nearer the real one than the gap without."], "caution": "Some of these results are doubtful; see the notes after them.", "values": {"gap_slope_with_pressure_meV_per_GPa": -40.4, "gap_slope_with_log_volume_eV": 0.81, "least_direct_gap_slope_with_log_volume_eV": 0.78, "hydrostatic_bulk_modulus_GPa": 20.1}, "structure": {"cell": {"a": 6.066, "c": 6.115}, "sites": [["Cs", "1a", 0, 0, 0], ["Ag", "1d", "1/3", "2/3", 0.5], ["Sn", "1f", "2/3", "1/3", 0.5], ["F", "6l", 0.4059, 0.0588, 0.6846]], "relaxed_in": "r²SCAN", "starting_structure": "a calculated one from the Alexandria database"}, "ground_state": {"method": "r²SCAN", "program": "dft", "energy_above_hull_meV_per_atom": 22, "band_gap_eV": 3.16, "band_gap_with_spin_orbit_eV": 3.05, "magnetic_order": "none"}, "notes_on_the_results": {"notes": ["With 2% less and more volume (steps of 0.02 in ln V), and the shape and atoms relaxed, the pressure changes by +0.41 and −0.39 GPa, which is a bulk modulus of 20.1 GPa. Each 1% of volume changes a by 0.12% and c by 0.76%.", "The r²SCAN gap changes by −19 meV when squeezed and by +14 meV when stretched, so dE/d ln V is 0.81 eV and dE/dP is −40.4 meV per GPa.", "The least direct gap changes by −18 meV when squeezed and by +13 meV when stretched, so its dE/d ln V is 0.78 eV and its dE/dP is −39.0 meV per GPa.", "A slope of under 1 eV in the volume is within the method's error, so even its sign is unsure."]}, "run_times": {"this_property": ["r²SCAN relaxation in a fixed cell, 7 runs (9 atoms, 6×6×6 k-mesh): from 8 s (2 steps) to 18 s (3 steps) on 16 vCPUs (Intel Xeon), summing to 86 s.", "r²SCAN single point with band energies, 3 runs (9 atoms, 4×4×4 k-mesh, bands at 39 k-points): 18 to 26 s each on 4 vCPUs (Intel Xeon), summing to 68 s.", "Together these used 27 vCPU-minutes."]}}